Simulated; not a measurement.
{"formula": "BaSrCa2S4", "space_group": "Imma", "property": "dielectric response", "method": {"name": "r²SCAN perturbation theory for the field, and r²SCAN+rVV10 finite displacements for the vibrations, at 0 K", "program": "dft", "known_error": "In our tests against measurements, in r²SCAN, electronic permittivities of main-group and closed-shell compounds were typically 4% too high (65 crystals), and static ones under 20 were 4% off (85, mostly measured at room temperature)."}, "notes": ["The indices and the reflectance, at normal incidence, hold well below the gap and above the vibrations, and the polarisability is by Clausius and Mossotti's relation. A single permittivity is a mean over directions, and the single index and the reflectance follow from the mean electronic permittivity. The principal indices are listed lowest first, and the birefringence is their spread.", "Tensors have x along a and y in the plane of a and b, and a Born tensor is that of the atom at its site's listed position, with a row for each direction of the field. An element's sites are numbered in the structure's order.", "The listed frequencies are harmonic, at Γ and transverse, with each degenerate set given once. Stability away from Γ wasn't calculated.", "The remaining notes are on the crystal's structure and ground state.", "The gap in r²SCAN+rVV10 is typically 20 to 30% too narrow, by our tests."], "structure": {"cell": {"a": 8.392, "b": 8.426, "c": 11.894}, "sites": [["Ba", "4c", 0.25, 0.25, 0.25], ["Sr", "4a", 0, 0, 0], ["Ca", "4b", 0, 0, 0.5], ["Ca", "4d", 0.25, 0.25, 0.75], ["S", "8h", 0, 0.019, 0.7455], ["S", "8i", 0.2414, 0.25, 0.5092]], "relaxed_in": "r²SCAN+rVV10", "starting_structure": "a calculated one from the Alexandria database"}, "values": {"static_permittivity": 11.4, "electronic_permittivity": 4.53, "ionic_permittivity": 6.83, "refractive_index": 2.13, "principal_refractive_indices": [2.127, 2.129, 2.132], "birefringence": 0.006, "reflectance_below_the_gap": 0.13, "electronic_polarisability_Å3_per_formula_unit": 27.1, "static_permittivity_tensor": [[11.3, 0, 0], [0, 11.4, 0], [0, 0, 11.4]], "electronic_permittivity_tensor": [[4.52, 0, 0], [0, 4.55, 0], [0, 0, 4.53]], "born_charges_e": [{"site": "Ba", "mean": 2.6, "tensor": [[2.53, 0, -0.08], [0, 2.68, 0], [-0.08, 0, 2.58]]}, {"site": "Sr", "mean": 2.39, "tensor": [[2.42, 0, 0], [0, 2.34, -0.07], [0, -0.07, 2.4]]}, {"site": "Ca1", "mean": 2.34, "tensor": [[2.28, 0, 0], [0, 2.38, 0.08], [0, 0.08, 2.34]]}, {"site": "Ca2", "mean": 2.33, "tensor": [[2.39, 0, 0.07], [0, 2.27, 0], [0.07, 0, 2.32]]}, {"site": "S1", "mean": -2.43, "tensor": [[-2.45, 0, 0], [0, -2.47, 0], [0, 0, -2.37]]}, {"site": "S2", "mean": -2.4, "tensor": [[-2.36, 0, 0], [0, -2.37, 0], [0, 0, -2.45]]}], "infrared_active_frequencies_cm-1": [76, 81, 85, 86, 96, 105, 120, 122, 128, 140, 143, 144, 172, 183, 184, 185, 188, 198, 205, 217, 223, 226, 227, 234, 237, 239, 240], "permittivity_that_each_adds": [0.0, 0.02, 0.0, 0.03, 0.0, 0.02, 0.04, 0.08, 0.16, 0.01, 0.0, 0.0, 0.14, 1.48, 1.43, 1.25, 0.24, 0.1, 0.06, 0.02, 0.7, 0.05, 0.01, 0.09, 0.0, 0.44, 0.46], "other_optical_frequencies_cm-1": [78, 107, 143, 169, 171, 172, 174, 175, 202, 205, 207, 208, 211, 233, 244, 245, 265, 268], "highest_polar_longitudinal_frequency_cm-1": 318}, "ground_state": {"method": "r²SCAN+rVV10", "program": "dft", "energy_above_hull_meV_per_atom": 42, "magnetic_order": "none"}, "notes_on_the_results": {"notes": ["Of the 6.83 that the ions add to the mean permittivity, 1.48 comes from the vibration at 183 cm⁻¹ (kinetic energy 56% S, 26% Ca and 12% Sr), 1.43 from that at 184 cm⁻¹ (58% S, 23% Ca and 12% Sr) and 1.25 from that at 185 cm⁻¹ (64% S, 20% Sr and 14% Ca). The lowest vibration that adds 0.1 or more is at 128 cm⁻¹ (52% Ca, 17% S, 16% Sr and 15% Ba), and adds 0.16. The polar vibrations' mean frequency, weighted by what each adds and taken over inverse squares, is 189 cm⁻¹.", "The lowest optical vibration's kinetic energy is 80% Ba and 11% S, and the highest one's 100% S.", "The structure's symmetry forbids piezoelectricity."]}, "run_times": {"this_property": ["r²SCAN+rVV10 finite-difference Γ-point phonons with their ground state (16 atoms, 48 k-points): 3.6 min on 16 vCPUs (Intel Xeon).", "r²SCAN DFPT permittivity and Born charges with their ground state (16 atoms, 48 k-points, further k-points of its own for the field's response): 34 s on 16 vCPUs (Intel Xeon).", "Together these used 67 vCPU-minutes."]}}